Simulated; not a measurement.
{"formula": "TiP2Se6", "space_group": "Fdd2", "property": "spin–orbit splittings at the band edges", "method": {"name": "r²SCAN with spin–orbit coupling", "program": "dft", "known_error": "In our tests on 11 semiconductors with no atom heavier than tellurium, r²SCAN's split-off energies were typically 5% under the measured ones (in Carrier and Wei, arXiv:cond-mat/0403409), while its gaps are usually too narrow, and its spin splittings have had only one test against measurement (Sakano et al., arXiv:1205.3005)."}, "notes": ["The bands, and so the gap, were made self-consistent with spin–orbit coupling, with no atom moved.", "Coordinates of k are in the reciprocal axes of the conventional cell.", "The remaining notes are on the crystal's structure and ground state.", "The gap in r²SCAN+rVV10 is typically 20 to 30% too narrow, by our tests."], "structure": {"cell": {"a": 7.927, "b": 11.412, "c": 22.204}, "sites": [["Ti", "8a", 0, 0, 0], ["P", "16b", 0.1085, 0.061, 0.1625], ["Se", "16b", 0.0056, 0.2373, 0.1738], ["Se", "16b", 0.016, 0.2245, 0.9904], ["Se", "16b", 0.0124, 0.2713, 0.3274]], "relaxed_in": "r²SCAN+rVV10", "starting_structure": "a guess, made by putting other elements into another crystal's structure, and relaxing or resizing it with learned potentials"}, "values": {"r²SCAN_gap_without_the_coupling_eV": 1.29, "r²SCAN_gap_with_the_coupling_eV": 1.27, "valence_top_at": "near k = (0.44, 0.26, 0.03)", "conduction_bottom_at": "near k = (0.56, 0.01, 0.03)", "valence_spin_splitting_meV": 18, "conduction_spin_splitting_meV": 8}, "ground_state": {"method": "r²SCAN+rVV10", "program": "dft", "energy_above_hull_meV_per_atom": 0, "magnetic_order": "none"}, "notes_on_the_results": {"notes": ["Without the coupling, neither edge is a threefold level that lies clear of the other bands, so no split-off energy is given.", "Spins at the valence edge: the band's two branches lie 18 meV apart. The edge lies 0.192 Å⁻¹ from the zone-boundary point k = (0.5, 0.5, 0.5), where time reversal makes them meet, and 60 meV higher than the band there. That is more than the splitting, so the edge has been moved by something else, and no linear coefficient describes it. Close to that point the band's branches part by 2αk, with α of 0.10 eV Å roughly along [3 1 1], under 0.05 roughly along [1 −2 0], and next to nothing at right angles to both, which doesn't count as the edge's.", "Spins at the conduction edge: the band's two branches lie 7.6 meV apart. The edge is a valley away from the k-points at which time reversal makes them meet, so it has no linear coefficient. Of such points the band comes nearest to the edge at Γ, 16 meV higher, near which its branches part by 2αk, with α of 0.05 eV Å across [0 0 1] and next to nothing along it."]}, "run_times": {"this_property": ["r²SCAN single point, 2 runs (18 atoms): 22 s (25 k-points) and 36 s (96 k-points) on 4 vCPUs (AMD EPYC).", "r²SCAN single point with band energies, 3 runs (18 atoms, 25 k-points): from 21 s (bands at 28 k-points) to 24 s (bands at 55 k-points) on 16 vCPUs (AMD EPYC), summing to 68 s.", "r²SCAN+SOC single point with band energies (18 atoms, 25 k-points, with a search for the band edges over many further k-points): 1.8 min on 16 vCPUs (AMD EPYC).", "Together these used 50 vCPU-minutes."]}}